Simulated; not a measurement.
{"subject": "A step of wet etching: the Sn–O bond of Sn(OH)₃–OIn(OH)₂(H₂O), attacked in water by OH⁻, with 3 further water molecules", "context": "The cluster is a free molecule that stands for one site of an oxide of In, Ga, Zn or Sn, such as IGZO or ITO, with no lattice to hold it. A metal starts with at most four neighbours here, fewer than it has in many solids, and so may react far more easily than its film. Its levels include its uptake of water, which is taken to be fast, so they aren't like for like with a nonmetal's. It can take up only the case's own few waters, which it shares with any second metal, so it may still have too few. The etchant is met in TMAH, KOH and ammonia baths. Clusters and etchants are crossed systematically, so this needn't be a workable etch, and one step's rate isn't a film's etch rate.", "cluster_smiles": "[OH][In]([OH])(<-[OH2])[O:2][Sn:1]([OH])([OH])[OH]", "etchant_smiles": "[OH-:3]", "numbered_atoms": "1 is the centre, 2 leaves it, and 3 or an atom like it attacks. Protons on N, O, S and halogens are free to move, so the names are of the starting forms.", "total_charge": -1, "method": {"search": "A learned potential (OrbMol-v2), with a correction for the solvent that we fitted to DFT, searched at random for the complexes, intermediates and saddles, with protons passing directly or by way of the other molecules. It kept only paths on which the named etchant breaks the named bond, though a water may bind the centre too, and which leave the cluster's other bonds whole. So an attack by another of the molecules, on another bond or on a capping group may be faster. It also left out structures with a further bridge to a metal, which can be much lower. Most of that search ran on a quicker network that we taught to copy the potential, which then refined the lowest. A second search tried more of the waters on each metal, and other ways of sharing them and their protons, at the minima and saddles of the likelier paths, and a third did so again at those that then seemed to decide the barrier. DFT converged those that seemed clearly lower, and ωB97M-V chose among them. B3LYP-D4 binds each of a metal's ligands about 10 kJ/mol more weakly than ωB97M-V. That, and its liking for H₃O⁺, were then allowed for in choosing those forms, the paths and the side wells. All structures are closed shells, so no path by way of radicals, or of the solid's own electrons and holes, was searched.", "structures_and_vibrations": "B3LYP-D4 in PySCF, in a C-PCM continuum of water with SMD's radii (but at least 2 Å for metals), then converged the lowest candidates, followed each saddle downhill to both its ends by relaxations in short steps, and gave the vibrations, by differences of its forces. Its basis is def2-SVP on H to F, and def2-TZVP on heavier atoms without the main groups' f functions, with diffuse functions on N, chalcogens and halogens. Every structure, vibration and energy here is from DFT or beyond. ", "energies": "Final energies are single points by PySCF, in the def2-TZVPD basis with density fitting, in SMD's continuum of water at 25 °C, with SMD18's radii for Br and I and at least 2 Å for each metal. Elements past Kr have def2's scalar-relativistic core potentials, and there is no other relativity, no spin–orbit coupling and no counterpoise correction. The second continuum is C-PCM, with 1.2 times the van der Waals radii (1.32 Å for H, and at least 2.4 Å for metals) and no surface tensions. The values in a vacuum are on the same structures. There most ions with two or more negative charges don't bind their last electrons, which only the basis holds in. CCSD(T) is a composite estimate of its basis limit in a vacuum, with ωB97M-V's solvation energy added: Hartree–Fock in quadruple zeta, MP2's correlation extrapolated from triple and quadruple zeta (both by PySCF), and Psi4's DLPNO-CCSD(T) less its local MP2 in triple zeta, with its normal cut-offs, but for a tight one on pairs and looser ones on triples. The bases are jun-cc-pV(n+d)Z for H, B to F and Al to Cl, cc-pwCVnZ for the d block, and aug-cc-pwCVnZ less its highest diffuse shell for the heavier p block, with core potentials from Cu on. The d block's outer cores and the heavier p block's d shells are correlated, and other cores are frozen. On 14 small reactions of ours, the local approximation was 0.014 eV (0.6% of their mean size) from canonical CCSD(T) on average, and at most 0.04 eV (3%), and bound every complex a little too weakly.", "charges_and_bond_orders": "Charges, Wiberg's bond orders (both in intrinsic atomic orbitals) and frontier levels are ωB97M-V's in SMD. Atoms are numbered by their lines in that point's own structure, and angles are in degrees.", "free_energies": "A free energy adds to each method's energy the zero-point and thermal terms of a rigid rotor and harmonic oscillator, with Grimme's free-rotor entropy for soft modes, at 1 mol/L. Each state is the lowest arrangement that was found for it, with no symmetry number or entropy of conformers, so values are for one bond. Changes of conformer and of hydrogen bonds, the moves of protons away from an intermediate's centre or within the reactants' and products' complexes, and a metal's uptake of water are all taken to be fast.", "barriers_and_rates": "The barrier is the largest rise in free energy along the path, from the separate reactants, their complex, or any intermediate that is reached before that rise's top. B3LYP-D4, with estimated thermal terms, judges which minima off the path are so reached. But where such a minimum seemed deep enough to raise the barrier, and its way in lay within about 30 kJ/mol of that top, ωB97M-V at 25 °C settles it for all methods. Every method's barrier is along the path that is lowest by ωB97M-V, which needn't be its own lowest. Rates are Eyring's, with no tunnelling or recrossing. The continuum is that of pure water at 25 °C at every temperature, which is a rough stand-in for a hot or concentrated bath, and its own entropy is counted in the energy. Bringing molecules together costs a gas's entropy here, so a barrier from the separate reactants probably grows too fast with temperature, by roughly 15 kJ/mol in 100 K, and these rates give no reliable activation energy."}, "known_errors": "These calculations missed their check against measurements, in every method. On 31 measured rates of molecules in water, ωB97M-V's barriers are 13 kJ/mol (17%) off on average, which is over a hundredfold in rate. It orders 49 of 53 clearly different pairs of molecules' rates rightly, but its differences are about as far off as the measured ones are large. Against 19 etch rates of Si, Ge and their compounds, each taken as one site's barrier, it's 27 kJ/mol (30%) off, and orders only 16 of 21 clear pairs rightly, so it doesn't predict selectivities. Its 22 activation energies are 30 kJ/mol (51%) too low on average. No molecule tested an oxidation, fluoride's attack on Si, or any bond of Si or Ge but Si–O, and nothing tested HfO₂, ZrO₂, a low-k film or any III–V compound but AlN. For metals, ωB97M-V's barriers are 15 kJ/mol (29%) too low on average for eight exchanges on dissolved Al and Ga. Against nine etch rates of metals' oxides they are 44 (54%) too low, and order only 8 of 14 clear pairs rightly. Water's own path also runs in such a bath, so a barrier above water's doesn't mean that this etchant slows the step. In our own tests, three new searches in place of the one, with an earlier and less thorough way of following them up, moved 102 barriers by 4 kJ/mol (6%) on average, 13 of them by over 10, and by at most 26. Converging and vibrating the structures again in a triple-zeta basis on every atom moved 21 smaller cases' barriers by 1.2 kJ/mol (1.4%) on average, and by at most 4. The forces leave out the grid's response. Adding it, on a finer grid, moved 34 structures' free energies by 0.3 kJ/mol on average (0.4% of a typical barrier), and by at most 3.", "separate_reactants": {"about": "The zero of every level is the cluster alone at 1 mol/L, and the etchant together with its waters at 1 mol/L, each in the continuum. Its metal has taken up no more water there, so the other levels include any that it then binds.", "cluster": {"centre": "Sn6", "centre's_charge": 2.01, "centre's_neighbours": [{"atoms": "Sn6–O5", "group": "O(In), which leaves", "length_ang": 1.942, "bond_order": 0.81, "charge": -1.06, "hydrogen_bonds_accepted": 0}, {"atoms": "Sn6–O7", "group": "OH", "length_ang": 1.983, "bond_order": 0.7, "charge": -0.92, "hydrogen_bonds_accepted": 0, "angle_from_the_leaving_atom": 117}, {"atoms": "Sn6–O8", "group": "OH", "length_ang": 1.983, "bond_order": 0.7, "charge": -0.92, "hydrogen_bonds_accepted": 0, "angle_from_the_leaving_atom": 115}, {"atoms": "Sn6–O9", "group": "OH", "length_ang": 2.014, "bond_order": 0.6, "charge": -0.88, "hydrogen_bonds_accepted": 1, "angle_from_the_leaving_atom": 105}], "highest_filled_eV": -10.721, "lowest_empty_eV": -0.364}, "etchant_with_its_waters": {"molecules": "OH⁻ + 3 H₂O", "highest_filled_eV": -9.85}}, "mechanism": "hydrolysis, in which the metal's uptake of water isn't counted as a step of its own", "lowest_path_found": [{"point": "the reactants' complex", "molecules": "InSnH₁₄O₁₁⁻", "free_energy_at_25_C_kJ_per_mol": {"ωB97M-V": -135.5, "PBE0-D3(BJ)": -106.6, "r²SCAN-D4": -139.8, "LC-ωPBE-D3(BJ)": -121.3, "ωB97M-V in C-PCM": -153.4}, "energy_without_thermal_terms_by_ωB97M-V_kJ_per_mol": -211.9, "centre": "Sn6", "centre's_charge": 1.93, "centre's_neighbours": [{"atoms": "Sn6–O5", "group": "OH(In), which leaves", "length_ang": 2.152, "bond_order": 0.39, "charge": -0.89, "hydrogen_bonds_accepted": 0}, {"atoms": "Sn6–O7", "group": "OH", "length_ang": 2.072, "bond_order": 0.53, "charge": -1.0, "hydrogen_bonds_accepted": 0, "angle_from_the_leaving_atom": 89}, {"atoms": "Sn6–O8", "group": "OH", "length_ang": 2.093, "bond_order": 0.47, "charge": -0.9, "hydrogen_bonds_accepted": 1, "angle_from_the_leaving_atom": 87}, {"atoms": "Sn6–O9", "group": "OH", "length_ang": 2.066, "bond_order": 0.54, "charge": -1.0, "hydrogen_bonds_accepted": 0, "angle_from_the_leaving_atom": 176}, {"atoms": "Sn6–O10", "group": "OH", "length_ang": 2.095, "bond_order": 0.47, "charge": -0.91, "hydrogen_bonds_accepted": 1, "angle_from_the_leaving_atom": 87}, {"atoms": "Sn6–O13", "group": "OH", "length_ang": 2.069, "bond_order": 0.53, "charge": -0.99, "hydrogen_bonds_accepted": 0, "angle_from_the_leaving_atom": 88}]}, {"point": "saddle 1", "what": "Between the two ends of its descents, Sn6–O5 breaks.", "unstable_mode_per_cm": "88i", "that_mode_mostly_changes": ["O5–Sn6"], "free_energy_at_25_C_kJ_per_mol": {"ωB97M-V": -84.8, "PBE0-D3(BJ)": -66.5, "r²SCAN-D4": -91.9, "LC-ωPBE-D3(BJ)": -73.0, "ωB97M-V in C-PCM": -104.4}, "energy_without_thermal_terms_by_ωB97M-V_kJ_per_mol": -172.9, "centre": "Sn6", "centre's_charge": 1.93, "centre's_neighbours": [{"atoms": "Sn6–O5", "group": "OH(In), which leaves", "length_ang": 3.187, "bond_order": 0.05, "charge": -1.0, "hydrogen_bonds_accepted": 0}, {"atoms": "Sn6–O7", "group": "OH", "length_ang": 2.055, "bond_order": 0.57, "charge": -0.98, "hydrogen_bonds_accepted": 0, "angle_from_the_leaving_atom": 84}, {"atoms": "Sn6–O8", "group": "OH", "length_ang": 2.034, "bond_order": 0.58, "charge": -0.95, "hydrogen_bonds_accepted": 1, "angle_from_the_leaving_atom": 64}, {"atoms": "Sn6–O9", "group": "OH", "length_ang": 2.08, "bond_order": 0.51, "charge": -0.9, "hydrogen_bonds_accepted": 1, "angle_from_the_leaving_atom": 89}, {"atoms": "Sn6–O10", "group": "OH", "length_ang": 2.028, "bond_order": 0.59, "charge": -0.92, "hydrogen_bonds_accepted": 1, "angle_from_the_leaving_atom": 77}, {"atoms": "Sn6–O13", "group": "OH", "length_ang": 2.023, "bond_order": 0.61, "charge": -0.96, "hydrogen_bonds_accepted": 0, "angle_from_the_leaving_atom": 175}], "other_imaginary_modes_counted_as_real_per_cm": ["38i"]}, {"point": "the products' complex", "molecules": "SnH₇O₆⁻ + InH₇O₅", "free_energy_at_25_C_kJ_per_mol": {"ωB97M-V": -101.1, "PBE0-D3(BJ)": -82.6, "r²SCAN-D4": -110.4, "LC-ωPBE-D3(BJ)": -92.1, "ωB97M-V in C-PCM": -120.2}, "energy_without_thermal_terms_by_ωB97M-V_kJ_per_mol": -178.9, "centre": "Sn6", "centre's_charge": 1.94, "centre's_neighbours": [{"atoms": "Sn6–O5", "group": "OH(In), which leaves", "length_ang": 6.279, "bond_order": 0, "charge": -1.03, "hydrogen_bonds_accepted": 0}, {"atoms": "Sn6–O4", "group": "OH", "length_ang": 2.057, "bond_order": 0.55, "charge": -0.99, "hydrogen_bonds_accepted": 0}, {"atoms": "Sn6–O7", "group": "OH₂", "length_ang": 2.228, "bond_order": 0.31, "charge": -0.75, "hydrogen_bonds_accepted": 0}, {"atoms": "Sn6–O8", "group": "OH", "length_ang": 2.058, "bond_order": 0.55, "charge": -0.99, "hydrogen_bonds_accepted": 0}, {"atoms": "Sn6–O9", "group": "OH", "length_ang": 2.092, "bond_order": 0.47, "charge": -0.89, "hydrogen_bonds_accepted": 1}, {"atoms": "Sn6–O10", "group": "OH", "length_ang": 2.058, "bond_order": 0.55, "charge": -0.99, "hydrogen_bonds_accepted": 0}, {"atoms": "Sn6–O13", "group": "OH", "length_ang": 2.079, "bond_order": 0.49, "charge": -0.9, "hydrogen_bonds_accepted": 1}]}], "barrier": {"at_25_C_kJ_per_mol": {"ωB97M-V": 50.7, "PBE0-D3(BJ)": 40.1, "r²SCAN-D4": 47.9, "LC-ωPBE-D3(BJ)": 48.3, "ωB97M-V in C-PCM": 48.9}, "range_over_the_methods_kJ_per_mol": 10.6, "that_range_as_percent_of_ωB97M-V's_barrier": 21, "by_ωB97M-V_it_runs": "from the reactants' complex to saddle 1", "its_parts_by_ωB97M-V_kJ_per_mol": {"energy_in_a_vacuum": 5.8, "the_continuum": 33.3, "zero_point_energy": 6.2, "thermal_enthalpy": -5.0, "minus_T_times_entropy": 10.4}, "the_same_rise_by_the_structures'_B3LYP-D4_kJ_per_mol": 44.8}, "rates": [{"celsius": 25, "barrier_by_ωB97M-V_kJ_per_mol": 50.7, "log10_of_the_rate_per_second_with_1_mol_per_L_of_etchant": {"ωB97M-V": 3.9, "PBE0-D3(BJ)": 5.8, "r²SCAN-D4": 4.4, "LC-ωPBE-D3(BJ)": 4.3, "ωB97M-V in C-PCM": 4.2}}, {"celsius": 80, "barrier_by_ωB97M-V_kJ_per_mol": 52.8, "log10_of_the_rate_per_second_with_1_mol_per_L_of_etchant": {"ωB97M-V": 5.1, "PBE0-D3(BJ)": 6.6, "r²SCAN-D4": 5.5, "LC-ωPBE-D3(BJ)": 5.4, "ωB97M-V in C-PCM": 5.3}}], "net_reaction": {"about": "That bond's reaction with the neutral reagent, between separate molecules in the continuum with no explicit water, each at 1 mol/L but for water, which is pure. Against eight measured equilibria, ωB97M-V's net reactions are 28 kJ/mol (109%) too favourable for the four in which HF replaces a borate's OH, and 6 (47%) off on average for the rest.", "smiles": "O + [OH][In]([OH])(<-[OH2])[O][Sn]([OH])([OH])[OH] >> [OH][In]([OH])([OH])<-[OH2] + [OH][Sn]([OH])([OH])[OH]", "free_energy_at_25_C_kJ_per_mol": {"ωB97M-V": -1.9, "PBE0-D3(BJ)": 1.1, "r²SCAN-D4": 1.7, "LC-ωPBE-D3(BJ)": -0.6, "CCSD(T)": 2.1, "ωB97M-V in C-PCM": 3.3}, "energy_without_thermal_terms_by_ωB97M-V_kJ_per_mol": 34.0}, "starts_in_the_search": 12096, "series": ["Sn(OH)₃ bound to a metal through O, in which what changes is the group that leaves", "Sn(OH)₃–OIn(OH)₂(H₂O) with each etchant"], "structures_ang": {"the separate cluster": ["O 2.135 0.627 2.503", "In 0.316 -0.018 1.835", "O -1.032 -0.760 3.182", "O 0.867 -1.789 0.595", "O -0.501 1.229 0.406", "Sn -0.664 0.874 -1.496", "O 0.386 2.025 -2.724", "O -2.467 1.193 -2.258", "O -0.155 -1.062 -1.714", "H 2.230 0.404 3.443", "H -1.922 -0.691 2.802", "H 0.567 -1.637 -0.353", "H 1.827 -1.939 0.563", "H 1.318 2.087 -2.452", "H -3.153 0.721 -1.757", "H 0.247 -1.264 -2.576"], "the reactants' complex": ["O 1.926 0.291 -3.301", "In 0.510 0.460 -1.764", "O -1.186 1.158 -2.791", "O -0.088 -1.727 -1.756", "O -0.552 0.729 0.117", "Sn -0.862 -0.498 1.858", "O -0.588 1.179 3.044", "O -1.097 -2.112 0.545", "O -1.033 -1.699 3.530", "O 1.197 -0.887 1.826", "O 1.298 2.633 -1.303", "O 2.196 -0.199 -0.411", "O -2.894 -0.167 1.657", "H 1.496 0.487 -4.147", "H -0.930 1.419 -3.688", "H -0.773 -1.910 -2.418", "H -0.510 -1.934 -0.836", "H -0.361 1.935 2.483", "H -0.784 -2.932 0.955", "H -1.965 -1.771 3.784", "H 1.633 -0.393 2.537", "H 1.111 2.884 -0.382", "H 2.262 2.711 -1.396", "H -1.379 1.198 -0.072", "H 1.835 -0.498 0.507", "H -3.142 0.597 2.200", "H 2.681 -0.955 -0.777"], "saddle 1": ["O -0.164 -1.944 -1.219", "In -1.097 -0.139 -1.708", "O 0.904 0.535 -2.624", "O -2.941 -0.870 -0.528", "O -1.061 1.379 -0.305", "Sn 1.626 0.626 1.233", "O 0.614 1.297 2.891", "O 1.558 2.497 0.438", "O 2.482 0.158 -0.603", "O 0.573 -1.107 1.262", "O -2.063 0.026 -3.523", "O -1.994 -0.968 1.953", "O 3.390 0.330 2.180", "H 0.593 -2.085 -1.807", "H 1.572 0.433 -1.861", "H -2.661 -0.962 0.432", "H -3.230 -1.754 -0.807", "H -0.042 0.639 3.170", "H 1.137 3.100 1.071", "H 2.701 -0.786 -0.642", "H 0.426 -1.469 0.346", "H -3.018 -0.073 -3.388", "H 0.910 1.474 -2.866", "H -0.296 1.963 -0.437", "H -2.197 -1.771 2.455", "H 3.289 0.492 3.131", "H -1.012 -1.018 1.757"], "the products' complex": ["O -0.674 -4.182 -1.229", "In -1.149 -2.201 -0.838", "O -0.827 -0.539 -2.092", "O 1.535 3.216 -0.893", "O -3.241 -2.392 -0.957", "Sn 1.090 1.877 0.605", "O -0.735 1.511 -0.619", "O 2.804 2.130 1.716", "O 0.301 0.426 1.888", "O -0.025 3.323 1.555", "O -1.263 -1.449 1.239", "O 1.062 -2.042 -0.314", "O 2.001 0.334 -0.449", "H -1.486 -4.661 -1.450", "H -0.766 0.664 -1.229", "H -0.615 -0.675 1.488", "H 2.462 3.488 -0.815", "H -1.545 1.496 -0.085", "H 2.666 2.826 2.377", "H 0.989 0.085 2.480", "H -0.418 2.945 2.356", "H -2.158 -1.151 1.468", "H -1.585 -0.432 -2.686", "H -3.646 -1.516 -0.869", "H 1.439 -1.091 -0.391", "H 2.178 0.606 -1.362", "H 1.604 -2.598 -0.895"]}, "run_times": ["search by a learned potential (OrbMol-v2) plus a model of solvation (27 atoms): 649 s on 32 vCPUs (AMD EPYC).", "convergence of saddles, with the descents to their ends, by B3LYP-D4 in C-PCM water, in PySCF (27 atoms): 715 s on 16 vCPUs (AMD EPYC).", "relaxation of the lowest candidates by B3LYP-D4 in C-PCM water, in PySCF, 4 runs (27 atoms): 183 to 540 s each on 16 vCPUs (AMD EPYC).", "search by a learned potential (OrbMol-v2) plus a model of solvation, 5 runs (11 to 27 atoms): 147 to 847 s each on 16 vCPUs (AMD EPYC, Intel Xeon).", "vibrations by B3LYP-D4 in C-PCM water, in PySCF, 4 runs (27 atoms): 547 to 795 s each on 32 vCPUs (AMD EPYC).", "def2-TZVPD single points in PySCF, in four functionals in SMD water, and in ωB97M-V also in C-PCM and a vacuum, 5 runs (27 atoms): 586 to 879 s each on 8 vCPUs (AMD EPYC, Intel Xeon).", "relaxation of the lowest candidates by B3LYP-D4 in C-PCM water, in PySCF (16 atoms): 409 s on 8 vCPUs (Intel Xeon).", "vibrations by B3LYP-D4 in C-PCM water, in PySCF (16 atoms): 333 s on 16 vCPUs (AMD EPYC).", "relaxation of the lowest candidates by B3LYP-D4 in C-PCM water, in PySCF, 4 runs (3 to 11 atoms): 17 to 154 s each on 4 vCPUs (AMD EPYC, Intel Xeon).", "vibrations by B3LYP-D4 in C-PCM water, in PySCF, 4 runs (3 to 11 atoms): 7 to 196 s each on 4 vCPUs (AMD EPYC, Intel Xeon).", "search by a learned potential (OrbMol-v2) plus a model of solvation, 3 runs (3 to 10 atoms): 10 to 211 s each on 4 vCPUs (AMD EPYC).", "def2-TZVPD single points in PySCF, in four functionals in SMD water, and in ωB97M-V also in C-PCM and a vacuum, 5 runs (3 to 16 atoms): 18 to 436 s each on 4 vCPUs (AMD EPYC, Intel Xeon)."]}